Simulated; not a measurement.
{"formula": "LaTiAsO", "space_group": "P4/nmm", "property": "relaxed structure and formation energy", "method": {"name": "r²SCAN", "program": "dft", "known_error": "On compounds other than oxides and halides in our tests, it missed measured formation enthalpies by 0.06 eV per atom and volumes by 1.6% on average. Its competing phases and elements may have used any of our builds. Put on one zero, their energies agreed within 0.13 meV per atom in nine of ten, but about one magnetic run in fifty ended in another state."}, "notes": ["A learned potential took the relaxation's first steps, and DFT finished it. No distortion of lower symmetry was looked for, except any that an order of spins or orbitals brings, so the crystal may be unstable against one.", "The hull is built from a list of measured and predicted phases of these elements, in the same method. Most of those were relaxed by a learned potential and then loosely by DFT, which in a few left the potential's cell as it was.", "In our tests the cohesive energies of 22 transition metals missed by 0.4 eV per atom on average, and a compound carries its elements' errors in proportion.", "The states at the Fermi level are averaged over about 0.1 eV.", "Our list of phases has no other structure of this formula, so none was compared."], "structure": {"origin_choice": 2, "cell": {"a": 4.141, "c": 9.151}, "sites": [["La", "2c", 0.25, 0.25, 0.3702], ["Ti", "2a", 0.75, 0.25, 0], ["As", "2c", 0.25, 0.25, 0.8342], ["O", "2b", 0.75, 0.25, 0.5]], "relaxed_in": "r²SCAN", "before_relaxation": {"source": "a calculated one from the Open Quantum Materials Database", "space_group": "P4/nmm", "origin_choice": 2, "cell": {"a": 4.132, "c": 9.122}, "sites": [["La", "2c", 0.25, 0.25, 0.3694], ["Ti", "2a", 0.75, 0.25, 0], ["As", "2c", 0.25, 0.25, 0.8316], ["O", "2b", 0.75, 0.25, 0.5]]}}, "values": {"formation_energy_eV_per_atom": -2.253, "energy_above_hull_meV_per_atom": 68, "cohesive_energy_eV_per_atom": 5.83, "band_gap_eV": 0.0, "states_at_fermi_level_per_eV_per_atom": 0.54, "unenhanced_sommerfeld_coefficient_mJ_per_K2_per_mol_of_atoms": 1.27, "density_g_per_cm3": 5.88, "volume_Å3_per_atom": 19.61, "magnetic_order": "none", "dimensions_of_bonding": 3, "is_polar": false, "nearest_neighbours_Å": {"La–O": 2.39, "Ti–As": 2.57}, "neighbours": {"La": "4 O at 2.39 Å and 4 As at 3.47 Å [LaO₄As₄ square antiprism]", "Ti": "4 As at 2.57 Å and 4 Ti at 2.93 Å [TiAs₄ tetrahedron]", "As": "4 Ti at 2.57 Å and 4 La at 3.47 Å", "O": "4 La at 2.39 Å"}, "shortest_distances_of_other_pairs_Å": {"La–La": 3.77, "La–Ti": 3.97}, "lowest_mixture_of_other_formulas": [{"formula": "LaAs", "space_group": "Fm-3m", "share_of_atoms": 0.5, "formation_energy_eV_per_atom": -1.838, "structure_is_from": "the Materials Project"}, {"formula": "TiO", "space_group": "P-62m", "share_of_atoms": 0.5, "formation_energy_eV_per_atom": -2.804, "structure_is_from": "the Materials Project"}], "energy_above_that_mixture_meV_per_atom": 68}, "notes_on_the_results": {"notes": ["Through its 4 As and 4 O, La shares faces with 4 La, edges with 4 La and 4 Ti, and corners with 4 La and 8 Ti. Through its 4 As, Ti shares edges with 4 La and 4 Ti, and corners with 8 La and 4 Ti (Ti–As–Ti 108°).", "The formation energy is relative to double hcp La, ω-Ti (lower in r²SCAN than its usual form), black As (not its usual form) and O₂ molecules.", "No lower state came from starting with parallel or opposed spins. The first, coarse run had moments, which died in the relaxation."]}, "run_times": {"relaxation_and_ground_state": ["The learned potential PET-MAD, first guess at the structure, which DFT may not use (8 atoms): 14 s on 4 vCPUs (AMD EPYC).", "r²SCAN single point, 10 runs: from 4 s (8 atoms, 200 k-points, light settings) to 19 s (8 atoms, 196 k-points, spin-polarised, light settings) on 4 vCPUs (AMD EPYC), summing to 98 s.", "r²SCAN single point, 2 runs (16 atoms, spin-polarised, light settings): 10 s (100 k-points) and 11 s (108 k-points) on 16 vCPUs (AMD EPYC).", "r²SCAN relaxation, 3 runs (8 atoms): from 8 s (576 k-points, 3 steps) to 20 s (256 k-points, spin-polarised, 7 steps) on 16 vCPUs (AMD EPYC), summing to 45 s.", "r²SCAN single point with band energies (8 atoms, 294 k-points, bands at 144 k-points): 14 s on 4 vCPUs (AMD EPYC).", "Together these used 26 vCPU-minutes."]}}